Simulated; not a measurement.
{"formula": "BeI2", "space_group": "Ibam", "property": "dielectric response", "method": {"name": "r²SCAN perturbation theory for the field, and r²SCAN+rVV10 finite displacements for the vibrations, at 0 K", "program": "dft", "known_error": "In our tests against measurements, in r²SCAN, electronic permittivities of main-group and closed-shell compounds were typically 4% too high (65 crystals), and static ones under 20 were 4% off (85, mostly measured at room temperature)."}, "notes": ["The indices and the reflectance, at normal incidence, hold well below the gap and above the vibrations, and the polarisability is by Clausius and Mossotti's relation. A single permittivity is a mean over directions, and the single index and the reflectance follow from the mean electronic permittivity. The principal indices are listed lowest first, and the birefringence is their spread.", "Tensors have x along a and y in the plane of a and b, and a Born tensor is that of the atom at its site's listed position, with a row for each direction of the field.", "The listed frequencies are harmonic, at Γ and transverse, with each degenerate set given once. Stability away from Γ wasn't calculated.", "The values leave out spin–orbit coupling.", "The remaining notes are on the crystal's structure and ground state.", "A real form can lie above another if it is made at high pressure or temperature. DFT can also misrank two forms, as r²SCAN puts rutile above anatase, and hcp Co above bcc.", "The gap of a halide in r²SCAN+rVV10 is typically 25 to 35% too narrow, by our tests.", "With spin–orbit coupling a gap in r²SCAN+rVV10 is usually too narrow, so it needn't be nearer the real one than the gap without."], "caution": "The crystal's structure or ground state is in some doubt; see the notes after the results.", "structure": {"cell": {"a": 5.985, "b": 11.329, "c": 6.01}, "sites": [["Be", "4a", 0, 0, 0.25], ["I", "8j", 0.224, 0.1186, 0]], "relaxed_in": "r²SCAN+rVV10", "starting_structure": "a measured one from the Crystallography Open Database"}, "values": {"static_permittivity": 4.71, "electronic_permittivity": 3.67, "ionic_permittivity": 1.04, "refractive_index": 1.92, "principal_refractive_indices": [1.866, 1.884, 1.995], "birefringence": 0.129, "reflectance_below_the_gap": 0.099, "electronic_polarisability_Å3_per_formula_unit": 11.5, "static_permittivity_tensor": [[3.98, 0, 0], [0, 4.03, 0], [0, 0, 6.13]], "electronic_permittivity_tensor": [[3.48, 0, 0], [0, 3.55, 0], [0, 0, 3.98]], "born_charges_e": [{"site": "Be", "mean": 1.65, "tensor": [[1.3, 0, 0], [0, 1.32, 0], [0, 0, 2.33]]}, {"site": "I", "mean": -0.82, "tensor": [[-0.65, -0.43, 0], [-0.46, -0.66, 0], [0, 0, -1.17]]}], "infrared_active_frequencies_cm-1": [77, 80, 374, 440, 450], "permittivity_that_each_adds": [0.0, 0.0, 0.72, 0.16, 0.16], "other_optical_frequencies_cm-1": [45, 75, 78, 83, 109, 122, 143, 347, 348, 496], "highest_polar_longitudinal_frequency_cm-1": 480}, "measured": ["Measured: refractive index 1.952 (orthorhombic, at 589 nm, least principal value).", "Measured: refractive index 1.988 (orthorhombic, at 589 nm, greatest principal value).", "Measured: refractive index 1.954 (orthorhombic, at 589 nm, middle principal value)."], "ground_state": {"method": "r²SCAN+rVV10", "program": "dft", "energy_above_hull_meV_per_atom": 13, "magnetic_order": "none"}, "notes_on_the_results": {"notes": ["Of the 1.04 that the ions add to the mean permittivity, 0.72 comes from the vibration at 374 cm⁻¹ (kinetic energy 97% Be), 0.16 from that at 440 cm⁻¹ (95% Be) and 0.16 from that at 450 cm⁻¹ (95% Be). The polar vibrations' mean frequency, weighted by what each adds and taken over inverse squares, is 393 cm⁻¹.", "The lowest optical vibration's kinetic energy is 100% I, and the highest one's 97% Be.", "The structure's symmetry forbids piezoelectricity.", "The remaining notes are on the crystal's structure and ground state.", "The crystal lies 13 meV per atom above another structure of this formula, a measured one (COD 1526855) in space group I4_1/acd."]}, "run_times": {"this_property": ["r²SCAN+rVV10 finite-difference Γ-point phonons with their ground state (6 atoms, 48 k-points): 10 s on 16 vCPUs (AMD EPYC).", "r²SCAN DFPT permittivity and Born charges with their ground state (6 atoms, 48 k-points, further k-points of its own for the field's response): 19 s on 4 vCPUs (AMD EPYC).", "Together these used 3.9 vCPU-minutes."]}}